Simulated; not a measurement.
{"formula": "HfFe4Ir", "space_group": "F-43m", "property": "Bader charges", "method": {"name": "r²SCAN, with Bader's analysis of the density", "program": "our DFT code", "known_error": "In our tests on over 100 crystals, our DFT code's and VASP's mean charges of an element differed by 0.01 e in the median, and by about 0.3 e at most, in perchlorates, where our DFT code's match a calculation with all the electrons."}, "notes": ["A Bader charge is not an oxidation state: in a salt it's usually smaller, and in an alloy it also counts how the atoms share the space.", "Our own script averages the atoms' charges, and gives any maximum of the density on a bond between two like atoms of a non-metal or metalloid to those atoms.", "Electrons between the atoms, as in an electride, count as an atom's unless the density has a maximum there.", "The values leave out spin–orbit coupling.", "The remaining notes are on the crystal's structure and ground state.", "r²SCAN puts the magnetic metals Cr, Fe and Co too low in energy beside many of their compounds, so one that has been made can seem unstable, most of all where that element is among its competing phases.", "The magnetic orders were compared without spin–orbit coupling, which is strong on Ir, and can change which is lowest.", "r²SCAN can give a metal moments that are too large, or that the real one lacks, and can choose the wrong order."], "structure": {"cell": {"a": 6.864}, "sites": [["Hf", "4a", 0, 0, 0], ["Fe", "16e", 0.6245, 0.6245, 0.6245], ["Ir", "4c", 0.25, 0.25, 0.25]], "relaxed_in": "r²SCAN", "starting_structure": "a calculated one from the Alexandria database"}, "values": {"mean_charges_e": {"Hf": 1.67, "Fe": -0.09, "Ir": -1.31}, "mean_basin_volumes_Å3": {"Hf": 12.6, "Fe": 11.8, "Ir": 20.9}}, "ground_state": {"method": "r²SCAN", "program": "our DFT code", "energy_above_hull_meV_per_atom": 95, "magnetic_order": "ferromagnetic"}, "run_times": {"this_property": ["Our DFT code, r²SCAN single point with Bader charges (6 atoms, 10×10×10 k-mesh, spin-polarised): 53 s on 4 vCPUs (Intel Xeon)."]}}